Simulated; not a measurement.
{"formula": "DyCoSi2", "space_group": "Cmcm", "property": "Bader charges", "method": {"name": "r²SCAN, with Bader's analysis of the density", "program": "our DFT code", "known_error": "In our tests on ten compounds of lanthanides with 4f in the core, our DFT code's charge on the lanthanide was 0.03 to 0.08 e higher than VASP's, and no other element's differed by more."}, "notes": ["Sites are numbered by element in the order of the structure's list, and are given only where an element's atoms differ by 0.05 e or more.", "A Bader charge is not an oxidation state: in a salt it's usually smaller, and in an alloy it also counts how the atoms share the space.", "Our own script averages the atoms' charges, and gives any maximum of the density on a bond between two like atoms of a non-metal or metalloid to those atoms.", "Electrons between the atoms, as in an electride, count as an atom's unless the density has a maximum there.", "The remaining notes are on the crystal's structure and ground state.", "Dy is calculated as trivalent, with its 4f electrons held in the core, so their moment and levels are left out. Its PAW file is pslibrary's, regenerated with an added f projector that was set by agreement with VASP."], "values": {"mean_charges_e": {"Dy": 1.6, "Co": -1.02, "Si": -0.29}, "charges_of_unlike_sites_e": {"Si1": -0.68, "Si2": 0.1}, "mean_basin_volumes_Å3": {"Dy": 15.7, "Co": 14.7, "Si": 16.8}}, "structure": {"cell": {"a": 4.007, "b": 16.175, "c": 3.949}, "sites": [["Dy", "4c", 0, 0.1088, 0.25], ["Co", "4c", 0, 0.3209, 0.25], ["Si", "4c", 0, 0.4569, 0.25], ["Si", "4c", 0, 0.7501, 0.25]], "relaxed_in": "r²SCAN", "starting_structure": "a calculated one from the Materials Project"}, "ground_state": {"method": "r²SCAN", "program": "our DFT code", "energy_above_hull_meV_per_atom": 0, "magnetic_order_without_4f_moments": "none"}, "run_times": {"this_property": ["Our DFT code, r²SCAN single point with Bader charges (8 atoms, 672 k-points): 26 s on 4 vCPUs (AMD EPYC)."]}}